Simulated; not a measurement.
{"formula": "MgCdSe2", "space_group": "I-42d", "property": "refractive index and optical absorption", "method": {"name": "r²SCAN+rVV10 by independent particles, moved to HSE06's gap, without excitons, local fields, phonons or spin–orbit coupling", "program": "dft", "known_error": "In our tests on 54 crystals with direct gaps over 1.2 eV, it missed the refractive index measured below the gap by 3% on average, while Abbe numbers were about a quarter too high, and absorption near the edge was often only half the measured."}, "notes": ["The onsets share the error of HSE06's gap. In our tests on 150 semiconductors to which it gave 1 to 4 eV, HSE06 missed the measured gap by 0.3 eV on average, and was up to about 1 eV too narrow in ionic ones.", "The remaining notes are on the crystal's structure and ground state.", "The gap in r²SCAN+rVV10 is typically 20 to 30% too narrow, by our tests."], "caution": "Some of these results are doubtful; see the notes after them.", "structure": {"cell": {"a": 6.006, "c": 12.043}, "sites": [["Mg", "4a", 0, 0, 0], ["Cd", "4b", 0, 0, 0.5], ["Se", "8d", 0.2376, 0.25, 0.125]], "relaxed_in": "r²SCAN+rVV10", "starting_structure": "a calculated one from the Alexandria database"}, "values": {"refractive_index_at_long_wavelengths": 2.26, "electronic_permittivity": 5.13, "refractive_index_at_589_nm": 2.41, "birefringence_at_long_wavelengths": 0.008, "birefringence_at_589_nm": 0.009, "abbe_number": null, "onset_of_direct_absorption_at_1_per_μm_eV": 2.6, "onset_above_band_gap_eV": 0.03, "onset_of_direct_absorption_at_10_per_μm_eV": 3.68, "direct_absorption_at_589_nm_per_μm": 0, "efficiency_of_an_ideal_solar_cell_0.5_μm_thick_by_direct_absorption_percent": 10.5}, "ground_state": {"method": "r²SCAN+rVV10", "program": "dft", "energy_above_hull_meV_per_atom": 13, "magnetic_order": "none"}, "notes_on_the_results": {"notes": ["Every transition is moved up by 0.46 eV, which makes the least direct gap 2.57 eV, as in HSE06. That is also its band gap.", "The transition across r²SCAN+rVV10's least direct gap, at Γ, is allowed: its Kane energy 2|p|²/m is 10.38 eV, as a mean over polarisations. That is summed over the 3 transitions within about 0.03 eV of the lowest.", "The polarisations' onsets lie close together: their spread, from where one reaches 1 per μm to where all do, is 0.02 eV.", "Up to 10 eV, the mean ε₂, smoothed by 0.1 eV, has peaks of 6.3 at 4.7 eV, 9.5 at 6.4 eV, 7.0 at 7.4 eV and 8.9 at 8.2 eV.", "The mean index rises by 0.1879 from 656 to 486 nm, for an Abbe number of 7.5, which doesn't count, since the crystal absorbs at or near those wavelengths.", "Sunlight (AM1.5G) offers 5.4 mA/cm² above the band gap of 2.57 eV, of which a film 500 nm thick on a mirror, with no reflection at its front, absorbs 5.0. With only the radiative loss of a perfect absorber with that gap, a film's efficiency would be 10.5%.", "Spin–orbit coupling, which is left out, narrows the least direct gap by 0.13 eV, and may move the onsets by as much."]}, "run_times": {"this_property": ["HSE06 single point with band energies (8 atoms, 75 k-points, bands at 3 k-points): 42 s on 16 vCPUs (AMD EPYC).", "r²SCAN+rVV10 single point with independent-particle optics, 2 runs (8 atoms, 75 k-points): 26 s (1 k-point for the optics, 15 empty bands) and 1.8 min (40 empty bands, k·p interpolation between the k-points) on 4 vCPUs (AMD EPYC).", "Together these used 20 vCPU-minutes."]}}